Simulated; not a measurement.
{"subject": "Diffusion of one Cu adatom on two layers of pseudomorphic Cu on Pt(111)", "series": ["Adatoms on two layers of pseudomorphic Cu on Pt(111), in which the adatom changes", "Cu adatoms on Pt(111), with a pseudomorphic cap beneath them, in which the cap changes"], "substrate": "The cell has Cu₃₂Pt₄₈ and one adatom, in 11.08 × 11.08 Å at 60°, and is 24.6 Å high. It was cut from the fcc crystal (a = 3.918 Å in PBEsol), with close-packed rows along x, and its lowest 32 atoms are held. The added element's arrangement is a chosen model, begun on the sites that continue the metal's own stacking, and wasn't compared with others, such as mixed, clustered or misfitted ones. The clean slab was relaxed in each semilocal method, also from one random shake, which found nothing lower by over 0.02 eV. No other reconstruction was tried, whatever the real face does.", "method": {"PBEsol": "Plane-wave PAW in the DFT code, with a cutoff of 420 eV (the middle of a smooth one), 3 × 3 k-points centred on Γ, Gaussian smearing of 0.15 eV extrapolated to zero, and a dipole correction. Sites and saddles were run without spin, unless a test of each found a lower magnetic state. Each site and saddle is converged to 0.03 eV/Å on DFT's own forces, and each saddle's DFT curvature along its path is negative or nearly zero, unless a doubt says otherwise. Forces had an SCF tolerance of 1e-6 eV an atom, which is looser than the default. Each energy had the default, and the program's search for lower electronic states. In a magnetic slab that search keeps the order of the slab's moments.", "r²SCAN+rVV10": "Converged in the same way at its own lattice constant (+0.2%), with a cutoff of 570 eV. Its points began at PBEsol's, and it had no search of its own for other sites or paths.", "RPBE": "Converged in the same way at its own lattice constant (+1.9%), with a cutoff of 420 eV. PBEsol's points didn't give its barriers, so it had a search of its own, from those paths.", "search": "The learned potential PET-MAD-S v1.6.0, corrected to this case's 21 PBEsol points, proposed the structures. From 6 unlike places it found 2 sites and traced 2 paths between sites, and 5 exchanges with one surface atom, of which DFT followed the lowest if it came within about 0.6 eV of the hops. Every energy here is DFT's, but which sites a saddle joins, and the stability of each point in other directions, rest on that corrected potential.", "left_out": "The energies have no zero-point or thermal part, and no spin–orbit coupling. The cell is neutral, and the surface has no defects but those named."}, "known_errors": ["No measurement on a strained, capped, alloyed or partly covered metal was compared. Against 87 measured barriers on flat faces, mostly of metals, r²SCAN+rVV10's median error is 26% (0.08 eV), more often too high than too low, which misses our mark of 20%. Between cases that share an adatom or a substrate and differ by over 0.1 eV, it has the right order in 169 of 186 pairs, with a mean error of 47% of the mean difference. The measurements have errors too, and those of different laboratories sometimes differ severalfold. On the 67 that all three have, the median errors are 25% in r²SCAN+rVV10, 26% in PBEsol and 19% in RPBE.", "Against 26 measured adsorption energies of metal atoms, nearly all on metals, r²SCAN+rVV10's median error is 26% (0.53 eV; always guessing the measured median gives 15%), and it binds too strongly in 21. That misses our mark of 10%.", "A harder search from other starts, begun on another potential, was made for 24 random cases of this sort. It changed none of 31 barriers by over 0.03 eV, and 2 more had a value in only one of the searches. Rearranged structures are only met by chance, and it met one over 0.1 eV below the usual search's lowest in 1 of those cases. In one its lowest site was 1.6 eV (20%) higher.", "In 15 random cases on flat metals, two more layers with a finer k-mesh and more vacuum changed barriers by a mean of 0.01 eV (2% of their mean size) and at most 0.03 eV, and adsorption energies by a mean of 0.04 eV (1% or less of their mean size) and at most 0.14 eV. In 1 case the larger cell gave no barrier. In one more the two cells' lowest sites were unlike structures, 2.8 eV apart.", "In 11 random cases on flat metals, a wider cell changed barriers by a mean of 0.01 eV (3% of their mean size) and at most 0.07 eV, and adsorption energies by a mean of 0.04 eV (1% of their mean size) and at most 0.11 eV. In one more the two cells' lowest sites were unlike structures, 1.1 eV apart."], "meanings": "An adsorption energy is from the clean slab and the free atom, and is negative where the atom binds. A barrier for hopping is the highest saddle on the lowest route that was found from the adatom's lowest site to a copy of it, less that site's energy. A structure counts as rearranged, and not as a site, if an atom of the slab has left its place, or if the adatom lies over 2 Å below where it would touch the slab from above (by covalent radii). In an exchange the adatom takes a surface atom's place, and that atom becomes the adatom. Its barrier also counts from the lowest site.", "doubts": ["Some of these results are doubtful; see the notes after them."], "energies_eV": {"barrier for hopping, in the easiest direction": {"PBEsol": 0.18, "r²SCAN+rVV10": 0.199, "RPBE": 0.055}, "barrier for exchange with a surface atom": {"PBEsol": 0.114, "r²SCAN+rVV10": 0.093, "RPBE": 0.283}, "adsorption energy": {"PBEsol": -3.301, "r²SCAN+rVV10": -3.366, "RPBE": -2.325}}, "agreement_between_methods": ["The barrier for hopping spans 0.144 eV among these 3 methods, or 100% of their mean size.", "The adsorption energy spans 1.041 eV among these 3 methods, or 35% of their mean size.", "Of the easiest hop and exchange, the easiest hop is lower in RPBE, while exchange is lower in PBEsol and r²SCAN+rVV10.", "They agree on the sign of each energy that more than one of them gives."], "rates_per_second": {"about": "At 25, 100, 250 and 400 °C, for crossing one copy of that saddle from the site that its barrier counts from, by transition-state theory with no tunnelling or recrossing. Every method takes PBEsol's prefactors, which treat the adatom alone, on a held slab, as a quantum harmonic oscillator. The prefactors haven't been checked against measurements, and an error of 0.1 eV in a barrier changes a rate 49-fold at 25 °C and 5.6-fold at 400 °C.", "hopping, in the easiest direction": {"prefactor": "4.9e12, 4.9e12, 4.8e12, 4.8e12 (from vibrations of 4.0, 4.6 and 5.3 THz at the site, and 4.2 and 4.9 THz across the saddle)", "note": "The barrier is under 3 kT from 25 °C in RPBE. The motion is then no longer by separate hops, and the rate is only a scale.", "PBEsol": "4.5e9, 1.8e10, 8.9e10, 2.2e11", "r²SCAN+rVV10": "2.1e9, 1.0e10, 5.9e10, 1.6e11", "RPBE": "5.8e11, 8.8e11, 1.4e12, 1.9e12", "fastest_over_slowest": "2.7e2, 88, 24, 12"}, "exchange with a surface atom": {"prefactor": "4.9e12, 4.9e12, 4.8e12, 4.8e12 (assumed to be that for hopping in the easiest direction, so these rates may be tenfold off or more)", "note": "The barrier is under 3 kT from 100 °C in r²SCAN+rVV10, and from 250 °C in PBEsol. The motion is then no longer by separate hops, and the rate is only a scale.", "PBEsol": "5.8e10, 1.4e11, 3.9e11, 6.8e11", "r²SCAN+rVV10": "1.3e11, 2.7e11, 6.2e11, 9.7e11", "RPBE": "8.1e7, 7.4e8, 9.1e9, 3.7e10", "fastest_over_slowest": "1.6e3, 3.7e2, 68, 26"}}, "routes_in_PBEsol": {"barrier for hopping, in the easiest direction": "Routes of this height span the whole plane. On the corrected potential one of them has 2 moves, of 1.6 and 1.8 Å, and advances by (-2.8, 0.0) Å.", "barrier for exchange with a surface atom": "On the corrected potential the Cu atom that is pushed out ends 2.7 Å from where the adatom was."}, "sites_and_saddles_in_PBEsol": {"lowest site": {"place": "an hcp hollow (above an atom of the second layer)", "nearest_neighbours_A": "2 Cu at 2.29, 1 Cu at 2.33, 1 Cu at 2.49", "height_over_the_clean_slab's_outermost_atom_A": 0.82, "most_displaced_atom_of_the_slab": "Cu, by 0.61 Å", "adatom's_Bader_charge_e": -0.05, "adatom's_Hirshfeld_moment_muB": 0.0, "change_in_the_work_function_eV": 0.07, "atoms_around_the_adatom_A": "Cu 0.00 0.00 0.00; Cu 0.15 -2.13 -0.83; Cu -1.77 1.20 -0.83; Cu 1.89 1.10 -0.81; Cu 0.10 0.06 -2.49; Cu -2.35 -1.35 -0.78; Cu 2.81 -1.48 -0.79; Cu 0.12 3.18 -0.79; Cu -1.31 -2.41 -2.70; Cu -2.74 0.07 -2.70; Cu 1.59 -2.38 -2.71; Cu -1.27 2.57 -2.71; Cu 2.95 0.06 -2.70; Cu 1.52 2.53 -2.70"}, "saddle of the hop": {"energy_over_the_lowest_site_eV": 0.18, "place": "0.3 Å from an fcc hollow (above no atom of the second layer)", "nearest_neighbours_A": "2 Cu at 2.31, 1 Cu at 2.42", "height_over_the_clean_slab's_outermost_atom_A": 1.56, "most_displaced_atom_of_the_slab": "Cu, by 0.24 Å", "adatom's_Bader_charge_e": -0.05, "adatom's_Hirshfeld_moment_muB": 0.0, "change_in_the_work_function_eV": -0.06, "adatom's_rough_share_of_the_motion_along_the_path": 0.51, "atoms_around_the_adatom_A": "Cu 0.00 0.00 0.00; Cu 1.25 -1.15 -1.57; Cu -0.37 1.66 -1.57; Cu -1.64 -0.94 -1.51; Cu 2.30 1.33 -1.49; Cu 1.04 0.60 -3.41; Cu -3.04 1.44 -1.54; Cu -0.27 -3.35 -1.54; Cu -1.67 0.64 -3.43; Cu -0.28 -1.77 -3.43"}, "saddle of the exchange": {"energy_over_the_lowest_site_eV": 0.114, "nearest_neighbours_A": "2 Cu at 2.32, 1 Cu at 2.35, 1 Cu at 2.44, 1 Cu at 2.55, 1 Cu at 2.72", "height_over_the_clean_slab's_outermost_atom_A": 0.1, "most_displaced_atom_of_the_slab": "Cu, by 1.19 Å, with its neighbours 1 Cu at 2.32, 1 Cu at 2.33, 1 Cu at 2.35, 1 Cu at 2.44, 1 Cu at 2.55, 1 Cu at 2.72 Å", "adatom's_Bader_charge_e": -0.07, "adatom's_Hirshfeld_moment_muB": 0.0, "change_in_the_work_function_eV": 0.12, "adatom's_rough_share_of_the_motion_along_the_path": 0.17, "atoms_around_the_adatom_A": "Cu 0.00 0.00 0.00; Cu -1.16 -2.01 0.00; Cu -0.89 0.77 -2.00; Cu 1.29 1.96 -0.02; Cu 2.29 -0.84 -0.01; Cu 0.62 -1.70 -1.79; Cu -2.26 1.52 -0.10; Cu 1.97 0.67 -1.90; Cu -2.29 -1.65 -2.00; Cu 0.70 -3.59 -0.01; Cu 0.37 3.09 -1.95; Cu -3.62 -0.84 -0.10; Cu 3.65 1.45 -0.08; Pt 0.57 -0.09 -3.97; Cu -1.12 3.95 -0.07; Cu -3.56 0.71 -2.01"}, "other site 1": {"energy_over_the_lowest_site_eV": 0.171, "place": "an fcc hollow (above no atom of the second layer)", "nearest_neighbours_A": "3 Cu at 2.35", "height_over_the_clean_slab's_outermost_atom_A": 1.59, "most_displaced_atom_of_the_slab": "Cu, by 0.14 Å", "adatom's_Bader_charge_e": -0.05, "adatom's_Hirshfeld_moment_muB": 0.0, "change_in_the_work_function_eV": -0.06, "atoms_around_the_adatom_A": "Cu 0.00 0.00 0.00; Cu -0.01 1.74 -1.58; Cu 1.50 -0.88 -1.58; Cu -1.51 -0.87 -1.58; Cu 2.71 1.57 -1.56; Cu -2.72 1.57 -1.56; Cu 0.00 -3.14 -1.56; Cu 1.36 0.79 -3.44; Cu -1.37 0.79 -3.44; Cu 0.00 -1.58 -3.44"}}, "in_the_other_searches": {"RPBE": {"lowest site": {"place": "an fcc hollow (above no atom of the second layer)", "nearest_neighbours_A": "1 Cu at 2.43, 2 Cu at 2.44", "size_of_the_adatom's_moment_muB": 0.0}, "saddle of the easiest hop": {"place": "an hcp hollow (above an atom of the second layer)", "nearest_neighbours_A": "2 Cu at 2.39, 1 Cu at 2.40", "size_of_the_adatom's_moment_muB": 0.0}}}, "clean_surface": {"work_function_eV": {"PBEsol": 4.51, "r²SCAN+rVV10": 4.47, "RPBE": 4.22}, "top_layer's_d_band_centre_from_the_Fermi_level_eV": {"PBEsol": {"Cu": -2.22}}, "largest_Hirshfeld_moment_of_an_atom_muB": {"PBEsol": 0.0, "r²SCAN+rVV10": 0.27, "RPBE": 0.0}}, "free_atom": {"moment_muB": {"PBEsol": 1.0, "r²SCAN+rVV10": 1.0, "RPBE": 1.0}}, "notes_on_the_results": {"doubts": ["The separate search in RPBE gave a lower barrier for hopping in the easiest direction. Its saddle isn't quite PBEsol's, so the difference may be a missed path's, and not the functional's.", "At the lowest site the atom lies at least partly within the top layer, so it is no ordinary adatom, and a hop's barrier includes its climb out.", "The clean slab is magnetic in r²SCAN+rVV10 (up to 0.27 μB on an atom), but not in PBEsol and RPBE. That magnetism may be an error of the functional, which its values then carry."]}, "run_times": ["r²SCAN+rVV10 relaxation of a bulk metal in the DFT code (1 atoms): 10 s on 8 vCPUs (AMD EPYC).", "r²SCAN+rVV10 relaxation of a clean slab (80 atoms): 1,459 s on 16 vCPUs (AMD EPYC).", "PBEsol relaxation of a bulk metal in the DFT code (1 atoms): 7 s on 8 vCPUs (AMD EPYC).", "PBEsol relaxation of a clean slab, 2 runs (80 atoms): 58 to 289 s each on 16 vCPUs (AMD EPYC).", "search for sites and paths on the learned potential PET-MAD-S v1.6.0 (81 atoms): 381 s on 8 vCPUs (AMD EPYC).", "PBEsol single points that steer the search in the DFT code, 5 runs (81 atoms): 61 to 357 s each on 16 vCPUs (AMD EPYC, AMD EPYC 9755, Intel Xeon, Intel Xeon 6975P-C).", "search for sites and paths on the learned potential PET-MAD-S v1.6.0, corrected to the DFT points so far, 8 runs (81 atoms): 364 to 664 s each on 8 vCPUs (AMD EPYC, Intel Xeon).", "PBEsol points that settle a minimum, and its search for lower states, in the DFT code, 2 runs (81 atoms): 293 to 730 s each on 16 vCPUs (AMD EPYC, Intel Xeon).", "PBEsol points that settle a saddle, and its search for lower states, in the DFT code, 3 runs (81 atoms): 387 to 688 s each on 16 vCPUs (AMD EPYC, Intel Xeon).", "PBEsol single point of a clean slab, with the search for lower states, in the DFT code (80 atoms): 420 s on 16 vCPUs (Intel Xeon 6975P-C).", "PBEsol states of a free atom in the DFT code (1 atoms): 11 s on 8 vCPUs (AMD EPYC).", "PBEsol single points for the adatom's vibrations in the DFT code, 2 runs (81 atoms): 228 to 242 s each on 16 vCPUs (AMD EPYC, Intel Xeon 6975P-C).", "r²SCAN+rVV10 single point of a clean slab, with the search for lower states, in the DFT code (80 atoms): 1,863 s on 16 vCPUs (Intel Xeon).", "r²SCAN+rVV10 states of a free atom in the DFT code (1 atoms): 40 s on 8 vCPUs (AMD EPYC).", "r²SCAN+rVV10 points that settle a minimum, and its search for lower states, in the DFT code, 2 runs (81 atoms): 1,178 to 1,554 s each on 16 vCPUs (AMD EPYC, Intel Xeon).", "r²SCAN+rVV10 points that settle a saddle, and its search for lower states, in the DFT code, 2 runs (81 atoms): 997 to 1,043 s each on 16 vCPUs (AMD EPYC, Intel Xeon).", "RPBE relaxation of a bulk metal in the DFT code (1 atoms): 8 s on 8 vCPUs (AMD EPYC).", "RPBE relaxation of a clean slab, 2 runs (80 atoms): 81 to 324 s each on 16 vCPUs (AMD EPYC).", "RPBE single point of a clean slab, with the search for lower states, in the DFT code (80 atoms): 510 s on 16 vCPUs (Intel Xeon 6975P-C).", "RPBE states of a free atom in the DFT code (1 atoms): 11 s on 8 vCPUs (AMD EPYC).", "RPBE points that settle a minimum, and its search for lower states, in the DFT code, 3 runs (81 atoms): 398 to 769 s each on 16 vCPUs (AMD EPYC, Intel Xeon).", "RPBE points that settle a saddle, and its search for lower states, in the DFT code, 4 runs (81 atoms): 442 to 523 s each on 16 vCPUs (AMD EPYC).", "RPBE single points that steer the search in the DFT code, 2 runs (81 atoms): 79 to 323 s each on 16 vCPUs (AMD EPYC 9755, Intel Xeon)."]}